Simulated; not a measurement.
{"formula": "C9H8Cl2O", "space_group": "P2_1/c", "property": "band gap", "method": {"name": "HSE06, without phonons or spin–orbit coupling, but for the values that name the coupling", "program": "dft", "known_error": ""}, "notes": ["Coordinates of k are in the reciprocal axes of the conventional cell."], "structure": {"cell": {"a": 6.436, "b": 9.8, "c": 13.99, "beta": 94.14}, "sites": [["C", "4e", 0.0233, -0.0122, 0.1545], ["C", "4e", 0.0748, 0.7474, 0.6136], ["C", "4e", 0.0998, 0.217, 0.34], ["C", "4e", 0.1398, 0.6113, 0.6105], ["C", "4e", 0.148, 0.0469, 0.7964], ["C", "4e", 0.2113, 0.1835, 0.7929], ["C", "4e", 0.3288, 0.5709, 0.5615], ["C", "4e", 0.3905, 0.2289, 0.7417], ["C", "4e", 0.4685, 0.1334, 0.6648], ["H", "4e", 0.0696, 0.094, 0.1507], ["H", "4e", 0.1637, 0.6743, 0.0798], ["H", "4e", 0.1498, 0.1116, 0.3376], ["H", "4e", 0.2335, 0.5334, 0.2634], ["H", "4e", 0.2834, -0.0254, -0.0083], ["H", "4e", 0.4288, 0.6581, 0.5492], ["H", "4e", 0.4183, 0.4938, 0.6031], ["H", "4e", 0.4729, 0.0265, 0.685], ["O", "4e", 0.471, 0.1596, 0.2545], ["Cl", "4e", 0.2786, 0.6772, 0.8657], ["Cl", "4e", 0.2829, 0.1494, 0.5628]], "relaxed_in": "r²SCAN+rVV10", "starting_structure": "a measured one from the Crystallography Open Database"}, "values": {"band_gap_eV": 3.75, "gap_type": "indirect", "valence_top_at": "Γ", "conduction_bottom_at": "zone-boundary point k = (0.5, 0, 0)", "least_direct_gap_eV": 3.89, "least_direct_gap_at": "Γ", "band_gap_with_spin_orbit_eV": 3.75}, "ground_state": {"method": "r²SCAN+rVV10", "program": "dft", "energy_above_hull_meV_per_atom": 204, "band_gap_eV": 2.95, "magnetic_order": "none"}, "notes_on_the_results": {"notes": ["Spin–orbit coupling doesn't change the gap in r²SCAN on this structure, and so is taken not to change HSE06's.", "The remaining notes are on the crystal's structure and ground state.", "Its volume ends 8% smaller than in the measured structure from which it began. The calculation leaves out thermal and zero-point expansion."]}, "run_times": {"this_property": ["HSE06 single point with band energies (80 atoms, 12 k-points, bands at 6 k-points): 55 s on 32 vCPUs (Intel Xeon).", "r²SCAN single point, 2 runs (80 atoms): 11 s (12 k-points) and 15 s (48 k-points) on 16 vCPUs.", "r²SCAN single point with band energies, 3 runs (80 atoms, 12 k-points): from 5 s (bands at 10 k-points) to 16 s (bands at 46 k-points) on 16 vCPUs (AMD EPYC), summing to 31 s.", "r²SCAN+SOC single point with band energies (80 atoms, 12 k-points, with a search for the band edges over many further k-points): 19 s on 16 vCPUs (AMD EPYC).", "Together these used 50 vCPU-minutes.", "Of these, the runs added for a study of the band edges with spin–orbit coupling (methods run: r²SCAN, r²SCAN+SOC) used 20 vCPU-minutes.", "A calculation may also rest on runs that weren't added for it."]}}